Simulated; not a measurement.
{"formula": "Sr3Ni2PuO9", "space_group": "P-3m1", "property": "band gap", "method": {"name": "HSE06, without phonons or spin–orbit coupling", "program": "dft"}, "notes": ["HSE06 exaggerates a metal's splitting of the spins, and can make a half-metal of one that really has no such gap, or no moments.", "The calculation keeps the crystal's symmetry, so it could miss a gap that needs orbitals or charges to order, or atoms to pair.", "The remaining notes are on the crystal's structure and ground state.", "A partly filled 5f shell has several states in r²SCAN, and a calculation can end in one that is up to 0.1 eV per atom above the lowest, with another gap and another ranking of the magnetic orders.", "r²SCAN puts the filled 5f levels of plutonium too high and the empty ones too low, which can close a gap, and then makes its magnetic order unreliable.", "r²SCAN+U can choose the wrong magnetic order, or give one to a crystal that really has none."], "caution": "Some of these results are doubtful; see the notes after them.", "values": {"band_gap_eV": 0.0, "gap_of_one_spin_eV": 3.35, "sizes_of_the_largest_moments_within_atomic_spheres_μB": {"Pu": 1.68, "Ni": 1.45, "O": 0.14}}, "structure": {"cell": {"a": 5.584, "c": 7.049}, "sites": [["Sr", "1a", 0, 0, 0], ["Sr", "2d", "1/3", "2/3", 0.282], ["Ni", "2d", "1/3", "2/3", 0.8409], ["Pu", "1b", 0, 0, 0.5], ["O", "3e", 0.5, 0, 0], ["O", "6i", 0.1664, 0.8336, 0.6682]], "relaxed_in": "r²SCAN+U (U = 2.4 eV on Ni)", "starting_structure": "a calculated one from the Alexandria database"}, "ground_state": {"method": "r²SCAN+U", "program": "dft", "energy_above_hull_meV_per_atom": 28, "band_gap_eV": 0.0, "band_gap_with_spin_orbit_eV": 0.0, "magnetic_order": "ferromagnetic"}, "notes_on_the_results": {"notes": ["It is a half-metal in HSE06: the minority spin has a gap of 3.35 eV, with the Fermi level about 1.8 eV above the gap's lower edge.", "In r²SCAN+U it is a half-metal too.", "The remaining notes are on the crystal's structure and ground state.", "The ground state's moments on plutonium are the spins alone, without the orbital moments that spin–orbit coupling brings. The real moments on plutonium, and their order, may be quite different, or they may vanish.", "The Ni ions lie on a symmetry axis and, by a rough count from the net moment, may have their d level partly filled, and no run started from a Jahn–Teller distortion that alternates from ion to ion. So r²SCAN+U could have missed a gap that needs such a distortion, or an order of the orbitals or charges.", "The crystal comes out as a metal with its U, which suits insulators: a U favours moments, and an order of charges or orbitals that would open a gap can be missed.", "Spin–orbit coupling takes the ground state's density of states at the Fermi level from 0.14 to 0.17 per eV per atom."], "on_the_method": {"known_error": "In our tests HSE06 and r²SCAN disagreed on which magnets are half-metals, as on Co₂MnSi and Co₂FeSi, and we have no test of one spin's gap against measurement."}}, "run_times": {"this_property": ["HSE06 single point with band energies, 4 runs (15 atoms, 100 k-points, bands at 6 k-points, spin-polarised): 2.8 to 16 min each on 16 vCPUs, summing to 32 min.", "PBEsol+U single point, 5 runs (15 atoms, 18 k-points, spin-polarised): 7 to 16 s each on 4 vCPUs, summing to 58 s.", "PBEsol+U search for the lowest filling of the orbitals (15 atoms, 18 k-points, spin-polarised, light settings): 3.8 min on 4 vCPUs (Intel Xeon).", "Together these used 8.9 vCPU-hours."]}}